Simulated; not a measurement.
{"case": "Se in place of Ge or Si at the interface of NiSi₀.₅Ge₀.₅(10-1) on Si₀.₅Ge₀.₅(111)", "method": "The results below are calculated by density functional theory, and not measured. Each follows the name of its functional. The learned potential PET-MAD relaxed 366 starting structures. From its lowest and displacements of the best, r²SCAN in our DFT code (PAW, 500 eV, Gaussian smearing of 0.1 eV) relaxed 35 to 0.02 eV/Å on a shifted 3×3 k-mesh, and gave the listed sites' values on 6×5. The slab has a dipole correction. Its two ends are held, at the distance that PET-MAD's relaxation or else the clean cell gave, unless r²SCAN's stress across it was over 0.3 GPa and so reset that. HSE06, also in our DFT code, ran on the whole cell at r²SCAN's structures. Its value is its difference from r²SCAN on 3×3, added to r²SCAN's. Taking that on 2×2 instead moves the energies and shifts that are given by up to 0.06 eV. For 5 of HSE06's sites our DFT code warned that a state with a gap or unpaired electrons might lie lower, which wasn't pursued. Band edges are the bulk crystal's in the same functional, placed in the cell by the potential at its atoms. For the lower density, only each region's lowest site, and any undistorted rival of a distorted one, were relaxed again by r²SCAN in a wider cell, with spin where they had it and values on 3×3. The meshes leave a change of under about 0.03 eV between the densities unresolved. A site has spin only where a moment is given. Nothing has spin–orbit coupling.", "check_against_measurements": "This method failed its check against measurements: r²SCAN missed 14 segregation and partition energies at silicides and germanides by 0.46 eV (root mean square), against 0.28 eV for guessing zero, though nearly all of those rest on one study each and about half weren't at equilibrium. Its shifts at the lowest site missed 22 measured changes in the effective barrier, mostly at unknown densities of dopant, by 0.26 eV, against 0.29 eV for guessing no change, and had the right sign for only 11 of the 15 that were 0.1 eV or more. No measurement tested the segregation energy from the semiconductor's interior, which site is lowest, the barriers themselves, or any value in HSE06 or at the lower density.", "numerical_checks": "In 24 cases at contacts, r²SCAN single points in VASP came within 0.08 eV of our DFT code's for one segregation energy each and any shift, and a finer k-mesh moved those by up to 0.04 eV. A longer search found no lower site for that energy but for a form of Se in Si that only a dense sheet can take. A slab thinner by a fifth moved four dopants' energies at one contact by up to 0.07 eV from the semiconductor's interior and 0.13 eV from the metal's.", "limits": "This is one ordered interface at 0 K, with one dopant atom in each cell. It has no steps, dislocations, vacancies, clusters or second phases, which can dominate a real sample, and nothing tests whether so much of the dopant would dissolve.", "interface": "Calculated figures here are r²SCAN's, unless another method is named. NiSi₀.₅Ge₀.₅ (MnP type, with a = 5.21, b = 3.38 and c = 5.72 Å before straining) is laid with its (10-1) face on Si₀.₅Ge₀.₅(111), and its [1 0 1] direction along the semiconductor's [0 −1 1]. The semiconductor has r²SCAN's own lattice, and the contact is strained to fit it, by +1.4% along that direction and +0.5% across it. That leaves it under a mean tension of 2.2 GPa, which a relaxed film lacks. That stress lowers a dopant's energy inside the contact by about 0.07 eV for each 5 Å³ that it adds, and does the opposite for one that shrinks the crystal. This orientation was picked because it fits a small cell, and needn't be the one in which a real film grows. The SiGe is an ordered stand-in for the random alloy, in which every atom has two Si and two Ge neighbours. The contact's Si and Ge are ordered too. The Si₀.₅Ge₀.₅ ends in a plane of 2 Ge and 2 Si. The next plane has 2 Si and 2 Ge, and the one over it 4 Ni and 2 Ge. At the interface, 2 Si and 1 Ge lie off the contact's own sites, and are counted with it. The bonds from the semiconductor to the contact, up to 1.2 times the sum of the covalent radii, are 2 Ge–Ge of 2.40 to 2.42 Å and 2 Si–Si of 2.38 to 2.44 Å. The slab has 30 Å of the semiconductor under 16 Å of the contact. The contact's far face is held on the strained crystal's sites, and is bare. Hydrogen closes every bond of the semiconductor's far face. The learned potential PET-MAD searched over where each crystal ends and how the two lie, with single atoms of Ni and Si added or removed, and r²SCAN relaxed 10 of its lowest structures. The lowest of those was taken. Short anneals with that potential then found no lower arrangement of the same atoms. The search may have missed a lower structure, and kept only abrupt ones, so any mixing or further reaction of the two crystals is left out. The structure wasn't compared with a measured one.", "definitions": "The segregation energy is that of the cell with Se on the lowest site found at the interface, less that with it on the lowest found in one side's interior, both in place of Ge or Si. It is negative where the dopant prefers the interface, which reaches from about 4.6 Å under the boundary to 3.6 Å over it. The boundary is the height at which Si₀.₅Ge₀.₅, below, meets NiSi₀.₅Ge₀.₅. The energies in sites count from that lowest site at the interface. Every cell is neutral and has one dopant, so in an interior too the dopants form a sheet. Its carriers can pass to the other side, 1 to 2 nm away, so that reference isn't a bulk crystal's at a set Fermi level. The shift is the doped cell's barrier for electrons less the clean cell's, from the electrostatic potential at the deep atoms of each side, so that it includes any band bending in the first 1 to 2 nm. The barrier for holes changes by as much the other way. A barrier lies between the Fermi level and a band edge of bulk Si₀.₅Ge₀.₅, and is negative where the Fermi level is in that band. Se was also tried in place of Ni or as an interstitial, with DFT only where the potential put that near the lowest. Sites that replace different atoms are compared at the chemical potentials that the crystals Si, Ge and Ni₂SiGe set.", "warnings": ["Some of these results are doubtful; see the notes after them."], "dopant_density_in_1e14_per_cm2": 1.88, "segregation_energy_eV": {"from the interior of Si₀.₅Ge₀.₅": {"r2SCAN": -2.55, "HSE06": -2.69}, "from the interior of NiSi₀.₅Ge₀.₅": {"r2SCAN": -1.69, "HSE06": -1.75}}, "electron_barrier_shift_eV": {"r2SCAN": -0.1, "HSE06": -0.09}, "lowest_site_at_the_interface": {"relaxed_in": "r2SCAN", "place": "the first atomic layer of NiSi₀.₅Ge₀.₅", "sort": "in place of Ge", "height_over_the_boundary_A": 0.7, "neighbours": "1 Ni at 2.27 Å and 2 Ge at 2.40 to 2.51 Å", "replaces_atom": 88, "moved_off_that_site_A": 0.4}, "partition_energy_eV": {"inside NiSi₀.₅Ge₀.₅ less inside Si₀.₅Ge₀.₅": {"r2SCAN": -0.86, "HSE06": -0.94}}, "barriers_eV": {"r2SCAN": {"clean": {"for electrons": 0.35, "for holes": 0.25}, "doped": {"for electrons": 0.25, "for holes": 0.35}}, "HSE06": {"clean": {"for electrons": 0.48, "for holes": 0.44}, "doped": {"for electrons": 0.39, "for holes": 0.53}}}, "at_a_lower_density_in_r2SCAN": {"dopant_density_in_1e14_per_cm2": 0.94, "segregation_energy_eV": {"from the interior of Si₀.₅Ge₀.₅": -2.59, "from the interior of NiSi₀.₅Ge₀.₅": -1.72}, "electron_barrier_shift_eV": -0.05, "neighbours_at_the_interface": "1 Ni at 2.27 Å and 2 Ge at 2.40 to 2.51 Å"}, "sites": [{"relaxed_in": "r2SCAN", "place": "the interior of Si₀.₅Ge₀.₅", "sort": "in place of Ge", "height_over_the_boundary_A": -14.7, "neighbours": "2 Si at 2.53 Å and 2 Ge at 2.61 to 2.68 Å", "replaces_atom": 39, "counts_as_the_interface": false, "energy_eV": {"r2SCAN": 2.55, "HSE06": 2.69}, "raises_the_upper_ends_levels_against_the_lowers_by_eV": {"r2SCAN": 0.4}}, {"relaxed_in": "r2SCAN", "place": "the interior of Si₀.₅Ge₀.₅", "sort": "in place of Si", "height_over_the_boundary_A": -13.9, "neighbours": "2 Si at 2.47 to 2.49 Å and 2 Ge at 2.71 to 2.72 Å", "replaces_atom": 40, "counts_as_the_interface": false, "energy_eV": {"r2SCAN": 2.62}, "raises_the_upper_ends_levels_against_the_lowers_by_eV": {"r2SCAN": 0.43}}, {"relaxed_in": "r2SCAN", "place": "the sixth atomic layer of Si₀.₅Ge₀.₅", "sort": "in place of Si", "height_over_the_boundary_A": -8.4, "neighbours": "2 Si at 2.47 to 2.48 Å and 2 Ge at 2.72 to 2.73 Å", "replaces_atom": 69, "counts_as_the_interface": false, "energy_eV": {"r2SCAN": 2.56}, "raises_the_upper_ends_levels_against_the_lowers_by_eV": {"r2SCAN": 0.4}}, {"relaxed_in": "r2SCAN", "place": "the third atomic layer of Si₀.₅Ge₀.₅", "sort": "in place of Ge", "height_over_the_boundary_A": -4.4, "neighbours": "2 Si at 2.46 Å and 1 Ge at 2.56 Å", "replaces_atom": 74, "largest_move_of_another_atom_A": 0.9, "counts_as_the_interface": true, "energy_eV": {"r2SCAN": 1.89, "HSE06": 1.95}, "electron_barrier_shift_eV": {"r2SCAN": -0.39, "HSE06": -0.51}}, {"relaxed_in": "r2SCAN", "place": "the first atomic layer of Si₀.₅Ge₀.₅", "sort": "in place of Ge", "height_over_the_boundary_A": -1.2, "neighbours": "2 Si at 2.44 to 2.45 Å and 1 Ge at 2.59 Å", "replaces_atom": 84, "largest_move_of_another_atom_A": 1.1, "counts_as_the_interface": true, "energy_eV": {"r2SCAN": 1.42}, "electron_barrier_shift_eV": {"r2SCAN": -0.32}}, {"relaxed_in": "r2SCAN", "place": "the interface", "sort": "in place of Si", "height_over_the_boundary_A": 0.7, "neighbours": "1 Si at 2.33 Å, 1 Ni at 2.34 Å and 1 Ge at 2.52 Å", "replaces_atom": 81, "moved_off_that_site_A": 1.9, "counts_as_the_interface": true, "energy_eV": {"r2SCAN": 0.63}, "electron_barrier_shift_eV": {"r2SCAN": 0.0}}, {"relaxed_in": "r2SCAN", "place": "the first atomic layer of NiSi₀.₅Ge₀.₅", "sort": "in place of Ge", "height_over_the_boundary_A": 0.7, "neighbours": "1 Ni at 2.27 Å and 2 Ge at 2.40 to 2.51 Å", "replaces_atom": 88, "moved_off_that_site_A": 0.4, "counts_as_the_interface": true, "energy_eV": {"r2SCAN": 0.0, "HSE06": 0.0}, "electron_barrier_shift_eV": {"r2SCAN": -0.1, "HSE06": -0.09}}, {"relaxed_in": "r2SCAN", "place": "the first atomic layer of NiSi₀.₅Ge₀.₅", "sort": "in place of Ge", "height_over_the_boundary_A": 0.8, "neighbours": "1 Ni at 2.26 Å and 2 Ge at 2.38 to 2.53 Å", "replaces_atom": 88, "counts_as_the_interface": true, "energy_eV": {"r2SCAN": 0.03, "HSE06": 0.01}, "electron_barrier_shift_eV": {"r2SCAN": -0.1, "HSE06": -0.1}}, {"relaxed_in": "r2SCAN", "place": "the first atomic layer of NiSi₀.₅Ge₀.₅", "sort": "in place of Ge", "height_over_the_boundary_A": 1.0, "neighbours": "2 Ni at 2.41 to 2.46 Å and 2 Ge at 2.45 to 2.57 Å", "replaces_atom": 82, "largest_move_of_another_atom_A": 0.6, "counts_as_the_interface": true, "energy_eV": {"r2SCAN": 0.72}, "electron_barrier_shift_eV": {"r2SCAN": -0.06}}, {"relaxed_in": "r2SCAN", "place": "the interior of NiSi₀.₅Ge₀.₅", "sort": "in place of Ge", "height_over_the_boundary_A": 8.7, "neighbours": "6 Ni at 2.32 to 2.49 Å", "replaces_atom": 136, "counts_as_the_interface": false, "energy_eV": {"r2SCAN": 1.69}}, {"relaxed_in": "r2SCAN", "place": "the interior of NiSi₀.₅Ge₀.₅", "sort": "in place of Ge", "height_over_the_boundary_A": 10.3, "neighbours": "6 Ni at 2.32 to 2.50 Å", "replaces_atom": 123, "counts_as_the_interface": false, "energy_eV": {"r2SCAN": 1.69, "HSE06": 1.75}}], "change_in_an_electrons_potential_energy": {"about": "In r²SCAN, with the dopant on that lowest site: the median over the other atoms in slices of 4 Å, against the deep atoms of Si₀.₅Ge₀.₅.", "height_over_the_boundary_A": [-30, -26, -22, -18, -14, -10, -6, -2, 2, 6, 10, 14, 16], "eV": [0.0, 0.0, 0.0, 0.0, 0.0, 0.0, 0.0, 0.0, 0.1, 0.09, 0.1, 0.1, 0.1]}, "structures": {"about": "Cartesian positions in Å, both relaxed in r²SCAN. The doped one has the lowest site at the interface, and began from PET-MAD's relaxed structure. Atoms count from 1.", "cell": [[0.0, 6.7959, 0.0], [-7.8472, 0.0, 0.0], [0.0, 0.0, 61.7188]], "boundary_z": 38.8, "held_atoms": [1, 2, 3, 4, 13, 14, 15, 16, 25, 26, 27, 28, 126, 127, 128, 129, 130, 131, 132, 133, 145, 146, 147, 148, 149, 150, 151, 152], "clean": ["Si -3.906 2.321 8.062", "Ge -1.944 1.154 8.769", "Ge -1.944 5.625 8.037", "Si -3.906 4.532 8.863", "Si -3.904 4.570 11.219", "Ge -1.942 3.422 11.992", "Ge -1.942 1.106 11.210", "Si -3.903 6.789 12.037", "Si -3.902 0.033 14.403", "Ge -1.940 5.692 15.195", "Ge -1.940 3.374 14.430", "Si -3.901 2.250 15.237", "Si -7.829 2.321 8.062", "Ge -5.868 1.154 8.769", "Ge -5.868 5.625 8.037", "Si -7.829 4.532 8.863", "Si -7.827 4.570 11.219", "Ge -5.865 3.422 11.992", "Ge -5.865 1.106 11.210", "Si -7.827 6.789 12.037", "Si -7.825 0.033 14.403", "Ge -5.863 5.692 15.195", "Ge -5.864 3.374 14.430", "Si -7.825 2.250 15.237", "H -3.906 2.386 6.569", "H -1.944 5.560 6.500", "H -7.829 2.386 6.569", "H -5.867 5.560 6.500", "Si -3.900 2.293 17.605", "Ge -1.938 1.160 18.400", "Ge -1.938 5.640 17.634", "Si -3.900 4.512 18.438", "Si -3.898 4.554 20.808", "Ge -1.935 3.423 21.605", "Ge -1.936 1.108 20.837", "Si -3.897 6.775 21.639", "Si -3.896 0.022 24.008", "Ge -1.933 5.687 24.804", "Ge -1.933 3.370 24.044", "Si -3.894 2.240 24.847", "Si -3.891 2.283 27.218", "Ge -1.930 1.147 28.023", "Ge -1.931 5.635 27.240", "Si -3.897 4.510 28.033", "Si -3.898 4.558 30.398", "Ge -1.944 3.420 31.182", "Ge -1.926 1.091 30.467", "Si -3.894 6.763 31.275", "Si -3.888 0.005 33.658", "Ge -1.907 5.667 34.411", "Ge -1.955 3.369 33.606", "Si -3.898 2.238 34.457", "Si -7.823 2.293 17.605", "Ge -5.861 1.160 18.401", "Ge -5.861 5.640 17.634", "Si -7.823 4.512 18.437", "Si -7.821 4.554 20.807", "Ge -5.859 3.422 21.607", "Ge -5.859 1.108 20.838", "Si -7.821 6.775 21.637", "Si -7.820 0.023 24.006", "Ge -5.859 5.688 24.803", "Ge -5.857 3.370 24.046", "Si -7.819 2.240 24.847", "Si -7.817 2.281 27.219", "Ge -5.852 1.153 28.017", "Ge -5.859 5.638 27.238", "Si -7.817 4.505 28.041", "Si -7.816 4.548 30.409", "Ge -5.849 3.424 31.203", "Ge -5.847 1.101 30.457", "Si -7.800 6.758 31.264", "Si -7.788 0.004 33.639", "Ge -5.835 5.655 34.498", "Ge -5.850 3.370 33.639", "Si 0.010 2.257 34.374", "Si -3.887 2.290 36.835", "Ge -1.939 1.128 37.555", "Ge -1.864 5.598 36.844", "Si -3.779 4.477 37.743", "Si -3.250 4.398 40.062", "Ge -1.366 1.008 39.908", "Si -0.017 2.304 36.712", "Ge -5.905 1.178 37.484", "Ge -5.824 5.570 36.982", "Si -7.809 4.441 37.780", "Si -0.032 4.397 40.213", "Ge -6.777 1.083 39.715", "Ni -7.041 1.016 43.625", "Ni -2.861 2.677 43.672", "Ni -1.629 2.956 41.282", "Ni -5.666 0.993 41.605", "Si -1.393 1.013 42.777", "Ge -4.016 2.609 41.501", "Si -7.208 2.757 42.037", "Ge -4.613 1.006 43.746", "Ni -5.162 2.776 45.259", "Ni -1.363 1.008 45.104", "Si -4.884 1.009 46.758", "Ge -7.519 2.696 45.303", "Si -2.892 2.709 45.951", "Ni -6.908 4.399 43.721", "Ni -2.855 6.140 43.669", "Ni -1.629 5.855 41.274", "Ni -5.728 4.419 41.356", "Si -1.311 4.407 43.018", "Ge -4.003 6.200 41.497", "Si -7.222 6.054 42.050", "Ge -4.546 4.410 43.537", "Ni -5.162 6.037 45.263", "Ni -1.386 4.408 45.219", "Si -4.858 4.407 46.818", "Ge -7.516 6.117 45.295", "Si -2.891 6.105 45.949", "Ni -2.613 1.008 47.487", "Ni -6.414 2.699 47.554", "Ge -0.268 1.008 47.418", "Ni -6.165 1.009 51.337", "Ni -2.096 2.706 51.377", "Ni -0.865 2.705 49.052", "Ni -4.913 1.009 49.025", "Si -0.564 1.009 50.609", "Ge -3.216 2.701 49.153", "Si -6.453 2.704 49.809", "Ge -3.811 1.009 51.281", "Ni -1.909 1.009 55.179", "Ni -5.703 2.708 55.219", "Ni -4.457 2.708 52.899", "Ni -0.663 1.009 52.860", "Si -4.171 1.009 54.442", "Ge -6.812 2.708 52.979", "Si -2.195 2.708 53.636", "Ge -7.401 1.009 55.099", "Ni -2.597 4.407 47.527", "Ni -6.414 6.115 47.555", "Ge -0.247 4.408 47.432", "Ni -6.166 4.407 51.332", "Ni -2.096 6.108 51.377", "Ni -0.865 6.108 49.052", "Ni -4.912 4.407 49.046", "Si -0.570 4.407 50.609", "Ge -3.217 6.112 49.153", "Si -6.453 6.110 49.809", "Ge -3.807 4.407 51.290", "Ni -1.909 4.407 55.179", "Ni -5.703 6.106 55.219", "Ni -4.457 6.106 52.899", "Ni -0.663 4.407 52.860", "Si -4.171 4.407 54.442", "Ge -6.812 6.106 52.979", "Si -2.195 6.106 53.636", "Ge -7.401 4.407 55.099"], "doped": ["Si -3.906 2.321 8.025", "Ge -1.944 1.154 8.732", "Ge -1.944 5.625 8.000", "Si -3.906 4.532 8.826", "Si -3.894 4.569 11.183", "Ge -1.930 3.421 11.957", "Ge -1.931 1.105 11.174", "Si -3.891 6.788 12.001", "Si -3.882 0.030 14.369", "Ge -1.919 5.689 15.161", "Ge -1.919 3.371 14.396", "Si -3.880 2.247 15.203", "Si -7.829 2.321 8.025", "Ge -5.868 1.154 8.732", "Ge -5.868 5.625 8.000", "Si -7.829 4.532 8.825", "Si -7.817 4.569 11.182", "Ge -5.854 3.421 11.957", "Ge -5.855 1.105 11.174", "Si -7.815 6.788 12.001", "Si -7.806 0.030 14.369", "Ge -5.842 5.689 15.161", "Ge -5.843 3.371 14.395", "Si -7.803 2.247 15.204", "H -3.906 2.386 6.532", "H -1.944 5.560 6.463", "H -7.829 2.386 6.532", "H -5.867 5.560 6.463", "Si -3.870 2.289 17.572", "Ge -1.907 1.155 18.368", "Ge -1.907 5.636 17.601", "Si -3.868 4.508 18.405", "Si -3.858 4.549 20.776", "Ge -1.894 3.417 21.575", "Ge -1.896 1.102 20.807", "Si -3.856 6.769 21.609", "Si -3.846 0.015 23.979", "Ge -1.882 5.679 24.776", "Ge -1.883 3.363 24.014", "Si -3.842 2.233 24.818", "Si -3.831 2.274 27.190", "Ge -1.869 1.139 27.995", "Ge -1.872 5.625 27.214", "Si -3.836 4.501 28.008", "Si -3.830 4.548 30.374", "Ge -1.878 3.409 31.163", "Ge -1.855 1.082 30.439", "Si -3.819 6.756 31.250", "Si -3.803 -0.006 33.635", "Ge -1.822 5.659 34.396", "Ge -1.885 3.359 33.591", "Si -3.826 2.223 34.455", "Si -7.794 2.288 17.573", "Ge -5.830 1.155 18.369", "Ge -5.831 5.636 17.601", "Si -7.791 4.508 18.405", "Si -7.781 4.549 20.776", "Ge -5.818 3.416 21.576", "Ge -5.819 1.102 20.807", "Si -7.780 6.769 21.607", "Si -7.771 0.015 23.977", "Ge -5.809 5.680 24.774", "Ge -5.807 3.362 24.016", "Si -7.768 2.232 24.818", "Si -7.757 2.273 27.191", "Ge -5.791 1.141 27.986", "Ge -5.800 5.626 27.210", "Si -7.757 4.495 28.017", "Si -7.749 4.536 30.388", "Ge -5.779 3.406 31.172", "Ge -5.776 1.086 30.425", "Si -7.729 6.749 31.239", "Si -7.707 -0.009 33.614", "Ge -5.748 5.627 34.446", "Ge -5.775 3.345 33.605", "Si 0.083 2.246 34.352", "Si -3.786 2.308 36.852", "Ge -1.833 1.132 37.550", "Ge -1.753 5.602 36.833", "Si -3.673 4.500 37.740", "Si -3.098 4.439 40.055", "Ge -1.349 1.067 39.945", "Si 0.056 2.340 36.693", "Ge -5.837 1.168 37.373", "Ge -5.714 5.561 36.920", "Si -7.697 4.463 37.789", "Si -0.020 4.415 40.229", "Se -6.741 0.706 39.550", "Ni -7.041 1.009 43.617", "Ni -2.873 2.683 43.667", "Ni -1.632 2.961 41.289", "Ni -5.706 1.039 41.545", "Si -1.398 1.017 42.790", "Ge -4.021 2.651 41.478", "Si -7.258 2.775 42.089", "Ge -4.621 1.016 43.679", "Ni -5.181 2.759 45.245", "Ni -1.389 1.009 45.109", "Si -4.901 1.011 46.761", "Ge -7.543 2.687 45.310", "Si -2.913 2.706 45.945", "Ni -6.930 4.401 43.771", "Ni -2.881 6.144 43.666", "Ni -1.611 5.902 41.283", "Ni -5.756 4.357 41.398", "Si -1.329 4.424 43.029", "Ge -4.052 6.166 41.494", "Si -7.216 6.016 42.102", "Ge -4.565 4.406 43.542", "Ni -5.184 6.060 45.246", "Ni -1.410 4.413 45.230", "Si -4.884 4.409 46.801", "Ge -7.542 6.128 45.308", "Si -2.915 6.113 45.947", "Ni -2.632 1.012 47.493", "Ni -6.429 2.701 47.549", "Ge -0.289 1.011 47.420", "Ni -6.174 1.010 51.331", "Ni -2.107 2.706 51.376", "Ni -0.881 2.707 49.055", "Ni -4.926 1.010 49.023", "Si -0.574 1.009 50.609", "Ge -3.231 2.706 49.153", "Si -6.464 2.707 49.805", "Ge -3.821 1.009 51.282", "Ni -1.909 1.009 55.179", "Ni -5.703 2.708 55.219", "Ni -4.457 2.708 52.899", "Ni -0.663 1.009 52.860", "Si -4.171 1.009 54.442", "Ge -6.812 2.708 52.979", "Si -2.195 2.708 53.637", "Ge -7.401 1.009 55.100", "Ni -2.621 4.408 47.519", "Ni -6.429 6.117 47.549", "Ge -0.267 4.408 47.437", "Ni -6.174 4.407 51.330", "Ni -2.106 6.109 51.377", "Ni -0.880 6.108 49.054", "Ni -4.926 4.409 49.033", "Si -0.579 4.408 50.609", "Ge -3.230 6.112 49.152", "Si -6.464 6.109 49.806", "Ge -3.816 4.408 51.288", "Ni -1.909 4.407 55.179", "Ni -5.703 6.106 55.219", "Ni -4.457 6.106 52.899", "Ni -0.663 4.407 52.860", "Si -4.171 4.407 54.442", "Ge -6.812 6.106 52.979", "Si -2.195 6.106 53.637", "Ge -7.401 4.407 55.100"]}, "notes_on_the_results": {"warnings": ["On some of the other sites r²SCAN's Fermi level reaches a band edge, which limits their shifts."]}, "run_times": ["r²SCAN relaxation in our DFT code, 44 runs (152 to 153 atoms): 305 to 1,085 s each on 16 vCPUs (AMD EPYC).", "search of the dopant's sites with the learned potential PET-MAD (152 atoms): 536 s on 16 vCPUs (Intel Xeon).", "r²SCAN single point in our DFT code, 31 runs (2 to 152 atoms): 5 to 644 s each on 16 vCPUs (AMD EPYC).", "HSE06 single point in our DFT code, 6 runs (152 atoms): 373 to 985 s each on 60 vCPUs (AMD EPYC, Intel Xeon).", "HSE06 single point in our DFT code, 2 runs (2 atoms): 6 to 7 s each on 16 vCPUs (AMD EPYC).", "HSE06 single point in our DFT code, 6 runs (152 atoms): 187 to 242 s each on 32 vCPUs (AMD EPYC).", "r²SCAN relaxation in our DFT code, 5 runs (304 atoms): 370 to 846 s each on 32 vCPUs (AMD EPYC).", "r²SCAN single point in our DFT code, 5 runs (304 atoms): 423 to 792 s each on 32 vCPUs (AMD EPYC).", "r²SCAN band edges of a bulk crystal in our DFT code, 2 runs (4 atoms): 8 to 9 s each on 16 vCPUs (AMD EPYC).", "HSE06 band edges of a bulk crystal in our DFT code (4 atoms): 20 s on 16 vCPUs (AMD EPYC)."]}